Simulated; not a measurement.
{"material": "amorphous Hf₄₄Ba₂₇Si₂₀Al₉ oxide", "nominal_atomic_percent": {"Al": 3.35, "Ba": 10.06, "Hf": 16.39, "O": 62.76, "Si": 7.45}, "how_its_cells_were_made": "The learned potential PET-MAD-S 1.6 cooled 6 melts of about 99 atoms (starting temperature 4400 to 4500 K) at 98 to 99 K/ps, with its pressure corrected to DFT's, to 45% of their starting temperature, and then to 300 K in a few ps. VASP, in r²SCAN+rVV10 without spin, then relaxed each glass's atoms and volume at 0 K. Springs kept the hot anions from pairing. So fast a quench leaves more disorder than a real glass has, and the composition may really crystallise or unmix.", "cell": "Number 3 of 6. One cell's values scatter about the glass's.", "atoms_in_the_cell": {"Al": 4, "Ba": 10, "Hf": 16, "O": 62, "Si": 7}, "structure": {"method": "A learned potential's quench, last relaxed in r²SCAN+rVV10 by our DFT code.", "cubic_cell_side_angstrom": 11.442, "positions_angstrom": {"Al": [[4.69, 3.05, 8.26], [2.22, 5.03, 1.2], [11.38, 5.6, 10.79], [8.82, 4.37, 9.44]], "Ba": [[4.98, 0.25, 5.48], [10.91, 3.49, 6.24], [3.43, 7.48, 5.0], [3.07, 3.72, 4.61], [9.26, 8.13, 4.23], [10.52, 9.07, 11.15], [3.05, 11.23, 10.17], [6.72, 10.79, 1.72], [0.82, 10.29, 3.97], [7.13, 9.2, 8.46]], "Hf": [[7.17, 3.0, 4.28], [7.84, 5.85, 6.34], [1.63, 1.8, 1.42], [8.99, 5.1, 2.65], [3.53, 7.77, 0.87], [1.96, 7.31, 8.82], [7.19, 6.6, 10.94], [7.45, 2.88, 0.8], [5.59, 5.53, 1.91], [10.07, 7.31, 8.02], [2.07, 3.47, 9.22], [7.8, 1.96, 7.35], [10.67, 10.96, 7.52], [10.83, 2.25, 10.28], [8.8, 11.32, 4.9], [10.08, 1.95, 2.57]], "O": [[7.76, 6.29, 1.49], [9.41, 3.35, 3.93], [0.36, 2.75, 8.56], [7.85, 0.29, 8.66], [9.34, 3.58, 1.35], [4.46, 11.08, 3.04], [1.08, 11.33, 7.0], [7.42, 10.08, 4.43], [4.12, 2.74, 9.97], [3.09, 2.95, 7.58], [3.78, 5.72, 0.89], [8.57, 7.6, 10.08], [8.86, 5.57, 8.18], [5.11, 4.72, 8.36], [4.68, 5.77, 3.53], [2.45, 7.92, 10.72], [6.1, 1.49, 11.4], [10.33, 4.29, 10.32], [10.68, 6.04, 3.2], [11.07, 1.62, 0.82], [8.02, 5.83, 4.37], [5.6, 7.37, 0.76], [1.63, 6.57, 1.92], [5.88, 1.98, 7.68], [1.4, 5.4, 5.57], [8.28, 10.49, 10.95], [5.44, 3.73, 0.74], [3.76, 7.12, 7.86], [11.36, 6.95, 9.64], [7.57, 4.62, 10.66], [7.43, 1.27, 5.38], [1.44, 1.96, 10.71], [2.21, 3.59, 2.14], [1.89, 5.33, 8.73], [3.62, 1.65, 0.83], [10.29, 0.34, 9.57], [10.3, 6.15, 6.09], [9.62, 1.01, 6.63], [2.07, 11.2, 1.7], [5.31, 2.69, 4.48], [7.04, 4.13, 2.55], [10.13, 10.09, 5.78], [8.44, 7.76, 6.82], [1.38, 4.67, 11.16], [0.59, 7.41, 7.23], [8.71, 1.72, 10.95], [11.11, 8.52, 2.2], [7.75, 1.7, 2.46], [3.73, 11.2, 7.76], [1.99, 9.38, 8.4], [7.75, 3.75, 6.2], [9.77, 0.06, 3.22], [3.01, 8.86, 2.56], [5.93, 6.99, 9.37], [4.21, 9.86, 0.63], [0.54, 1.8, 3.25], [9.01, 2.87, 8.62], [0.64, 7.81, 4.69], [2.83, 9.85, 5.72], [5.99, 6.5, 6.71], [10.73, 6.42, 0.73], [10.07, 9.29, 8.44]], "Si": [[0.41, 6.64, 5.75], [3.46, 10.37, 2.03], [0.04, 6.96, 2.1], [5.14, 6.29, 8.11], [4.76, 2.42, 0.02], [8.65, 0.33, 10.08], [2.45, 10.39, 7.19]]}}, "density": {"method": "The volume that VASP's r²SCAN+rVV10 gave after the learned potential's quench.", "known_error": "It was 4% from the measured density (root mean square) in 45 oxide glasses and dense films.", "g_per_cm3": 6.13}, "thermal_conductivity": {"method": "Calculated by the harmonic theory of Allen and Feldman, in r²SCAN+rVV10 without spin, by our plane-wave PAW DFT code. That relaxed the cell's atoms again at its volume, to 0.003 eV/Å, and found its force constants by perturbation theory, at 500 eV and Γ. They were interpolated to 4×4×4 wavevectors, with the long-ranged forces of the Born charges. A mode's diffusivity sums its couplings to the others by the heat flux, and we gave that sum's delta function a Gaussian's standard deviation of 1.1 meV, which is four spacings of the lower half of the modes. The modes have Bose–Einstein statistics, and the structure is frozen at every temperature. Anharmonicity, the long free paths of sound waves, any electrons' heat and a film's interfaces are left out.", "known_error": "It usually reads low, and it failed its check on films. For about 55 bulk oxide glasses at room temperature, it gave a median 0.8 of the measured value, and 0.65 to 1.1 for eight in ten. About a quarter of those were measured as diffusivities, which we multiplied by our own heat capacities. For 19 oxide and nitride films the median was 0.8 too, but that range was 0.5 to 1.6, and it predicted the changes between one laboratory's films no better than assuming none. In–Zn and In–Ga–Zn oxides read 0.45 to 0.75, and no oxide of Hf or Zr could be checked. Other temperatures are nearly unchecked, and the cold values can be much lower still, as Si₃N₄'s was at 100 K.", "cautions": ["Some of these results are doubtful; see the notes after them."], "at_300_k_w_per_m_k": 0.541, "along_x_y_and_z_at_300_k_w_per_m_k": [0.569, 0.522, 0.532], "by_temperature_w_per_m_k": {"100 K": 0.31, "150 K": 0.398, "200 K": 0.462, "250 K": 0.508, "300 K": 0.541, "400 K": 0.584, "500 K": 0.608, "600 K": 0.623}, "notes_on_the_results": {"cautions": ["In this cell, some interpolated modes away from Γ are imaginary, and are left out."]}}, "dielectric_response": {"method": "Perturbation theory in r²SCAN+rVV10 by our DFT code, on a shifted 2×2×2 mesh, with the ions' part from the harmonic modes at Γ. One soft mode can dominate that part in a cell.", "known_error": "These weren't themselves checked against measurements. In 356 oxide cells both constants were a median 2% above those of a method in VASP, whose static constant erred by about 25% against measured oxides. That one was 1.6 to 1.8 times too high for five of nine films with much La or Zr, and only 0.4 to 0.6 of the four highest measured constants, those of Nb₂O₅, SrTa₂O₆, LaLuO₃ and a bismuth borate.", "electronic_dielectric_constant": 3.32, "static_dielectric_constant": 12.8, "mean_born_charges_e": {"Al": 2.68, "Ba": 2.74, "Hf": 4.45, "O": -2.12, "Si": 3.19}}, "run_times": ["r²SCAN+rVV10 relaxation, perturbation theory with a field and Allen–Feldman sums in our DFT code (99 atoms): 787 s on 16 vCPUs (AMD EPYC)."]}